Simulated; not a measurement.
{"property": "adsorption energy", "adsorbate": "NO", "adsorbate_name": "nitric oxide", "adsorbate_formula": "NO", "surface": "bare Ir(111)", "series": ["Adsorption of light diatomic gases on bare Ir(111), changing the molecule", "Adsorption of NO on the close-packed faces of bare metals, changing the metal"], "definition": "The energy of the slab with one adsorbate, less those of the relaxed clean slab and the free adsorbate, so that a negative one means binding. It has no zero-point, thermal or spin–orbit term.", "method": "Plane-wave PAW DFT, with a dipole correction and Gaussian smearing of 0.2 eV, extrapolated to none. r²SCAN+rVV10 relaxed the slabs at a cutoff of 570 eV with a shifted 2×2 mesh, and their energies are single points with a shifted 3×3 mesh. rev-vdW-DF2, vdW-DF2 and RPBE each relaxed the lowest structure and its references again, with no search of its own (so a looser form may be lower in it) and with the slab scaled to its own lattice, at 510 eV (570 for vdW-DF2). The free adsorbate is in a box, at Γ with 0.01 eV of smearing. The DFT code's cutoffs are the middle of a smooth edge, and its single points have its search for lower electronic states. The slab's runs have no spin, and that with the adsorbate was tested for a magnetic state.", "slab": "The slab was cut from the bulk crystal, with 4 atomic layers. The lowest 2 are held at the bulk's places. Its cell has 64 Ir, and one adsorbate on one side, which is 0.98 per nm².", "search": "The learned potential PET-MAD with D3 and another learned potential proposed poses from 208 starts and 24 further moves. DFT took a few steps in 9 trials, and went on to relax 4. The search was for the whole molecule, and didn't look for its reactions, whose products may lie much lower. Starts were put in contact, so a barrier may lie between the gas and a structure here.", "known_errors": "Against 21 measured energies of atoms, CH₃, CO and NO on late transition metals, most at a higher coverage than ours, r²SCAN+rVV10 failed our check. It missed them by 0.55 eV on average (23% of their mean), always binding too strongly, and changes between like cases by 0.14 eV (38%). The other methods' errors in the energies were 20% in rev-vdW-DF2, 8% in vdW-DF2 and 8% in RPBE. For CO and NO alone r²SCAN+rVV10's error was 51%, and it put CO on another site on 4 of 5 metals where it is measured on top. Against the RPA on its own structures, on Cu, Ru, Mo and TiN, r²SCAN+rVV10 bound molecules more strongly by 0.42 eV on average (44%, in 38 cases), and atoms and radicals by 0.45 eV (12%, in 17). rev-vdW-DF2 did so by 21% and 13%. In 70 random cases, two searches that were at least as thorough as this one differed by over 0.05 eV in five (by up to 1.2 eV, or about 50%), and in a sixth only one of them found a minimum with the molecule whole. So a lower structure is missed in a few per cent or more. In 25 cases, 1.3 to 2 times the area moved the energy by 0.02 eV on average (1%), and 0.19 at most. On ten metallic faces two more held layers moved CO's and O's energies by 0.06 eV on average (2%), and by 0.13 at most. ", "adsorption_energy_eV": {"r²SCAN+rVV10": -2.14, "rev-vdW-DF2": -2.14, "vdW-DF2": -1.51, "RPBE": -1.51}, "agreement": "The 4 functionals agree on the sign. They span 0.63 eV, or 29% of r²SCAN+rVV10's value.", "log10_of_the_desorption_rate_per_s": {"about": "Only an estimate, which takes the binding energy for the barrier. Its prefactor of 1e15 per second is assumed, and could be off by two or three powers of ten. Each 0.1 eV of error in the energy is about another, and r²SCAN+rVV10 mostly binds too strongly, so the true rate is probably higher, and may lie outside the range. A reaction may come first.", "150 °C": {"r²SCAN+rVV10": -10, "range_over_the_functionals": [-10, -3]}, "300 °C": {"r²SCAN+rVV10": -4, "range_over_the_functionals": [-4, 2]}}, "in_r²SCAN+rVV10": {"geometry": {"about": "A bond here is a distance within 0.4 Å of the sum of two covalent radii, or 0.3 Å with H.", "binding": "Its N is bonded to 3 Ir of the surface, in a hollow with an atom of the next layer beneath it.", "bonds_to_the_surface": {"adsorbate N to surface Ir": {"ang": [2.05, 2.05, 2.06], "bond_index_ICOBI": [0.48, 0.48, 0.47]}}, "height_of_its_lowest_N_over_the_outermost_Ir_ang": 1.34, "its_most_changed_bonds_free_and_adsorbed_ang": {"N–O": [[1.146, 1.205]]}, "largest_move_in_the_slab_but_for_H_ang": {"Ir": 0.1}, "shortest_distance_to_its_periodic_images_ang": 10.84}, "parts_of_the_energy_eV": {"straining_the_slab": 0.23, "straining_the_adsorbate": 0.16, "joining_the_two_in_those_shapes": -2.53}, "rVV10's_term_within_the_whole_eV": -0.2, "bader_charges_e": {"net_on_the_adsorbate's_atoms": -0.55, "at_its_closest_bonds_before_and_after": {"adsorbate N": [0.45, -0.15], "surface Ir": [-0.07, 0.11]}}, "dipole_of_the_free_adsorbate_debye": 0.18, "work_function_clean_and_covered_eV": [5.63, 5.8], "d_band_centre_of_the_clean_site_from_the_fermi_level_eV": {"Ir": -2.32}, "moments_muB": {"free_adsorbate": 1.0, "clean_slab": 0.0, "slab_with_the_adsorbate": 0.0, "of_which_on_the_adsorbate_by_hirshfeld": 0.0}, "vibrations": {"about": "Harmonic and unscaled. The slab is fixed. Modes against the surface are rough, and those under 100 cm⁻¹ aren't listed.", "free_per_cm": [1957], "adsorbed_per_cm": [1498, 411, 398, 362, 172, 172], "change_of_zero_point_energy_on_adsorption_eV": 0.07}, "other_relaxed_structures": [{"binding": "Its N is bonded to 1 Ir of the surface.", "closest_bonds": ["adsorbate N to surface Ir, 1.75 Å"], "energy_from_the_same_zero_eV": -2.11}, {"binding": "Its N is bonded to 3 Ir of the surface, in a hollow with no atom of the next layer beneath it.", "closest_bonds": ["adsorbate N to surface Ir, 2.06 Å", "adsorbate N to surface Ir, 2.06 Å"], "energy_from_the_same_zero_eV": -2.11}, {"binding": "Its N is bonded to 2 Ir of the surface.", "closest_bonds": ["adsorbate N to surface Ir, 1.97 Å", "adsorbate N to surface Ir, 1.97 Å"], "energy_from_the_same_zero_eV": -2.07}], "structure": {"about": "In Å, from the slab's nearest atom, with z along the outward normal.", "cell_ang": [[10.844, 0.0, 0.0], [-5.422, 9.391, 0.0], [0.0, 0.0, 24.0]], "adsorbate": ["N 1.40 0.81 1.27", "O 1.40 0.80 2.47"], "nearest_atoms_of_the_slab": ["Ir 0.00 0.00 0.00", "Ir 1.40 2.42 0.00", "Ir 2.80 0.00 0.00", "Ir 4.15 2.39 -0.09", "Ir 1.40 -2.37 -0.09", "Ir -1.36 2.40 -0.09", "Ir 1.40 0.80 -2.27", "Ir 2.75 4.72 -0.09", "Ir -1.32 -2.32 -0.09", "Ir 0.05 4.72 -0.08"]}}, "as_the_other_functionals_relaxed_it": {"rev-vdW-DF2": {"lattice_longer_by_percent": 0.6, "bond_from_its_N_to_Ir_ang": 2.07}, "vdW-DF2": {"lattice_longer_by_percent": 4.0, "bond_from_its_N_to_Ir_ang": 2.13}, "RPBE": {"lattice_longer_by_percent": 1.4, "bond_from_its_N_to_Ir_ang": 2.08}}, "orbital_levels_from_the_vacuum_eV": {"about": "An empty level within 1.2 eV of the vacuum is left out.", "r²SCAN+rVV10": {"free_adsorbate": {"highest_filled": -4.91, "lowest_empty": -3.91}}}, "runs_below": "They are those on the slab with its adsorbate, and any that ran out of memory. The references' had like inputs, and are left out with their warnings. The first steps were stopped after six on purpose, which the DFT code can call a failure.", "run_times": ["relaxations with a learned potential, and not DFT (66 atoms): 18 s on one shared H100.", "search for poses with the learned potential PET-MAD-S 1.6.0 and D3 (66 atoms): 383 s on 16 vCPUs (AMD EPYC).", "r²SCAN+rVV10 first steps from several poses in the DFT code, 3 runs (66 atoms): 411 to 1,583 s each on 8 vCPUs (Intel Xeon).", "r²SCAN+rVV10 forces at displaced structures, for vibrations, in the DFT code (66 atoms): 2,106 s on 8 vCPUs (Intel Xeon).", "r²SCAN+rVV10 single point (66 atoms): 1,507 s on 16 vCPUs (Intel Xeon).", "r²SCAN+rVV10 single point, 3 runs (66 atoms): 276 to 449 s each on 8 vCPUs (AMD EPYC, Intel Xeon).", "rev-vdW-DF2 relaxation (66 atoms): 110 s on 8 vCPUs (Intel Xeon).", "rev-vdW-DF2 single point (66 atoms): 171 s on 8 vCPUs (Intel Xeon).", "vdW-DF2 relaxation (66 atoms): 198 s on 8 vCPUs (Intel Xeon).", "vdW-DF2 single point (66 atoms): 112 s on 8 vCPUs (Intel Xeon).", "RPBE relaxation (66 atoms): 72 s on 8 vCPUs (Intel Xeon).", "RPBE single point (66 atoms): 141 s on 8 vCPUs (Intel Xeon)."]}